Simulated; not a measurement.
{"material": "amorphous As₃₂Te₄₂Se₂₆", "nominal_atomic_percent": {"As": 32.0, "Se": 26.0, "Te": 42.0}, "how_its_cells_were_made": "A learned potential (a NEP) cooled 6 melts of about 100 atoms (starting temperature 1200 K) at 0.7 K/ps, under 0.3 GPa, and another, PET-MAD, annealed them. VASP, in r²SCAN+rVV10 without spin, then relaxed each glass's atoms and volume at 0 K. The melts were cooled under a load, which was chosen to bring six trial glasses near their measured densities. So fast a quench leaves more disorder than a real glass has, and the composition may really crystallise or unmix.", "cell": "Number 4 of 5. One cell's values scatter about the glass's.", "atoms_in_the_cell": {"As": 32, "Se": 26, "Te": 42}, "structure": {"method": "A learned potential's quench, last relaxed in r²SCAN+rVV10 by our DFT code.", "cubic_cell_side_angstrom": 14.838, "positions_angstrom": {"As": [[2.11, 13.31, 11.82], [9.34, 7.6, 1.32], [6.54, 2.47, 1.29], [8.55, 2.77, 13.25], [12.36, 0.42, 0.92], [7.04, 13.62, 1.9], [3.02, 6.74, 11.88], [6.77, 11.52, 11.61], [1.45, 5.66, 0.76], [6.16, 0.38, 8.13], [6.42, 11.54, 5.08], [11.35, 1.55, 11.17], [2.84, 5.22, 6.38], [7.92, 6.0, 6.29], [14.52, 7.26, 10.44], [10.77, 12.27, 0.85], [11.16, 13.98, 11.63], [4.05, 4.22, 2.55], [7.51, 10.74, 0.07], [5.88, 8.77, 8.3], [6.03, 9.73, 13.19], [5.16, 2.34, 5.55], [7.92, 7.71, 11.38], [0.72, 2.39, 7.35], [13.46, 14.49, 8.03], [4.35, 11.19, 14.28], [4.17, 14.22, 6.72], [5.12, 4.2, 13.52], [1.6, 9.45, 4.44], [3.93, 13.25, 10.14], [9.94, 3.08, 8.18], [14.01, 10.38, 6.61]], "Se": [[3.97, 3.38, 7.44], [12.71, 12.98, 1.99], [4.64, 11.85, 6.64], [2.45, 3.47, 0.8], [0.68, 6.85, 12.62], [9.29, 9.19, 14.36], [5.92, 7.17, 10.12], [8.92, 1.61, 11.04], [7.39, 13.2, 8.51], [6.94, 1.17, 14.08], [10.31, 14.49, 14.79], [8.17, 12.54, 13.22], [0.62, 4.33, 5.95], [14.04, 4.76, 1.27], [14.65, 9.21, 2.73], [0.26, 8.23, 6.02], [8.46, 3.84, 1.09], [3.44, 2.29, 3.85], [2.46, 13.92, 8.34], [9.24, 1.68, 6.4], [13.18, 2.01, 7.51], [5.3, 12.73, 3.29], [7.17, 4.51, 12.26], [3.56, 4.37, 11.67], [5.82, 7.25, 6.42], [1.03, 11.51, 5.57]], "Te": [[10.51, 4.0, 5.83], [11.4, 1.78, 2.94], [9.61, 8.22, 7.29], [1.22, 14.72, 0.52], [14.0, 2.33, 3.56], [12.03, 6.81, 3.83], [14.7, 0.91, 11.18], [7.55, 0.95, 3.23], [8.58, 10.02, 10.31], [14.65, 10.93, 9.13], [3.26, 9.04, 8.06], [11.92, 6.68, 6.65], [8.32, 13.14, 6.11], [7.77, 4.65, 8.64], [0.62, 10.3, 0.49], [6.2, 9.02, 2.32], [2.41, 6.27, 3.15], [4.5, 6.68, 14.17], [13.42, 4.93, 9.88], [9.02, 9.17, 4.72], [2.02, 12.36, 1.71], [3.61, 9.33, 1.23], [9.0, 12.16, 2.92], [14.56, 2.65, 13.31], [13.62, 13.41, 12.29], [11.76, 2.65, 13.6], [0.99, 3.61, 9.74], [12.68, 13.6, 5.67], [3.34, 14.77, 13.6], [7.0, 6.35, 1.53], [12.14, 8.11, 11.39], [11.08, 13.87, 8.94], [12.88, 6.98, 0.68], [11.65, 9.55, 3.89], [0.05, 14.62, 4.44], [2.48, 6.46, 8.74], [2.45, 10.76, 12.56], [10.54, 5.95, 14.5], [5.06, 0.75, 10.46], [6.48, 4.35, 4.51], [12.06, 10.57, 9.92], [9.82, 6.26, 10.02]]}}, "density": {"method": "The volume that VASP's r²SCAN+rVV10 gave after the learned potential's quench.", "known_error": "It was about 4% under the measured density in 32 chalcogenide glasses and films.", "g_per_cm3": 4.99}, "thermal_conductivity": {"method": "Calculated by the harmonic theory of Allen and Feldman, in r²SCAN+rVV10 without spin, by our plane-wave PAW DFT code. That relaxed the cell's atoms again at its volume, to 0.003 eV/Å, and found its force constants by perturbation theory, at 300 eV and Γ. They were interpolated to 4×4×4 wavevectors, with the long-ranged forces of the Born charges. A mode's diffusivity sums its couplings to the others by the heat flux, and we gave that sum's delta function a Gaussian's standard deviation of 0.3 meV, which is four spacings of the lower half of the modes. The modes have Bose–Einstein statistics, and the structure is frozen at every temperature. Anharmonicity, the long free paths of sound waves, any electrons' heat and a film's interfaces are left out.", "known_error": "It usually reads low, and it failed its check on changes. For about 35 chalcogenide glasses and films at room temperature, it gave a median of about 0.75 of the measured value, and 0.6 to 1.15 for eight in ten. Most bulk selenides read about 0.7, as did Ge₂Sb₂Te₅, the best-measured film, while one laboratory's films and two Te-rich glasses mostly read high. It followed the changes among bulk Ge–Ga–Se glasses, but among like tellurides it did worse than assuming none. Other temperatures are unchecked, and many such glasses soften or crystallise below 600 K.", "at_300_k_w_per_m_k": 0.118, "along_x_y_and_z_at_300_k_w_per_m_k": [0.124, 0.108, 0.122], "by_temperature_w_per_m_k": {"100 K": 0.111, "150 K": 0.115, "200 K": 0.117, "250 K": 0.118, "300 K": 0.118, "400 K": 0.118, "500 K": 0.119, "600 K": 0.119}}, "dielectric_response": {"method": "Perturbation theory in r²SCAN+rVV10 by our DFT code, on one shifted k-point, with the ions' part from the harmonic modes at Γ. One soft mode can dominate that part in a cell.", "known_error": "These weren't checked against measurements, and defect levels in a quenched cell's gap can inflate them. In 99 chalcogenide cells the electronic constant was a median 6% above that of a method in VASP, and the static one 9%. In this cell, the program warned that the k-points may be too few for this response.", "electronic_dielectric_constant": 11.8, "static_dielectric_constant": 20.3, "mean_born_charges_e": {"As": 1.59, "Se": -1.45, "Te": -0.31}}, "notes_on_the_results": {"remarks": ["One melt gave no relaxation. The relaxation stalled."]}, "run_times": ["r²SCAN+rVV10 relaxation, perturbation theory with a field and Allen–Feldman sums in our DFT code (100 atoms): 3,209 s on 16 vCPUs (AMD EPYC)."]}